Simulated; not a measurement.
{"formula": "Sc2CoPdC", "space_group": "P4/mmm", "property": "orbital make-up of the electronic states", "method": {"name": "r²SCAN, with Löwdin's projections of the states", "program": "our DFT code", "known_error": "In our tests on 61 crystals, our DFT code and VASP agreed within 0.05 eV on a centre and 1 point on a share nine times in ten, but another choice of orbitals often changes a share by 10 to 60% of itself, and typically moves a centre by 0.1 eV, or by 0.3 for an early metal's d and 0.7 for a metal's p."}, "notes": ["Our DFT code projects the states on free atoms' orbitals, made orthogonal by Löwdin's method, and our own script averages over energy, so counts and shares are approximate.", "A shell's centre is the mean energy of the middle 80% of its filled states, over all its element's atoms, and its marks are the means around their 10% and 90% points. Its count includes its share of the bonds, so a formally empty shell has one too.", "Energies are from the Fermi level, and states are counted down to −12 eV, or −17 for Sc 3d and C 2p. A shell may have gaps between its marks, so its centre is a mean and needn't be a level. Weight in a distant band can pull a mark far out, and the centre too.", "Densities of states are of both spins, and are converged to about 5%, except beside narrow peaks and in dips. Those at the Fermi level are averaged over about 0.1 eV, so beside a steep edge they take in its tail.", "The rest of the states lies in shells that aren't named, such as most elements' outer s, or in no orbital, as between the atoms. Most metals' empty p shells aren't projected on, so their neighbours' counts and shares take in part of that weight.", "The d shell of Sc is wide enough to take in part of the neighbours' states, so its weight in the filled states and at the Fermi level can be too high.", "The remaining notes are on the crystal's structure and ground state.", "r²SCAN puts the magnetic metals Cr, Fe and Co too low in energy beside many of their compounds, so one that has been made can seem unstable, most of all where that element is among its competing phases.", "r²SCAN can give a metal moments that are too large, or that the real one lacks, and can choose the wrong order."], "structure": {"cell": {"a": 4.576, "c": 3.565}, "sites": [["Sc", "2e", 0, 0.5, 0.5], ["Co", "1a", 0, 0, 0], ["Pd", "1c", 0.5, 0.5, 0], ["C", "1b", 0, 0, 0.5]], "relaxed_in": "r²SCAN", "starting_structure": "a calculated one from the Alexandria database"}, "values": {"filled_shells": {"Sc 3d": {"electrons_per_atom": 1.8, "centre_eV": -2.44, "lower_mark_eV": -5.9, "upper_mark_eV": -0.4}, "Co 3d": {"electrons_per_atom": 7.7, "centre_eV": -2.44, "lower_mark_eV": -4.8, "upper_mark_eV": -0.9}, "Pd 4d": {"electrons_per_atom": 9.3, "centre_eV": -3.17, "lower_mark_eV": -3.8, "upper_mark_eV": -2.0}, "C 2p": {"electrons_per_atom": 3.5, "centre_eV": -3.82, "lower_mark_eV": -5.7, "upper_mark_eV": -1.4}}, "states_at_the_fermi_level_per_eV_per_atom": 0.52, "mean_states_per_eV_per_atom_in_ranges_from_the_fermi_level": {"−1.5 to 0 eV": 0.66, "−0.3 to 0 eV": 0.49, "0 to 0.3 eV": 0.5, "0 to 1.5 eV": 0.74}, "shares_at_the_fermi_level_percent": {"Sc 3d": 36, "Co 3d": 30, "Pd 4d": 10, "C 2p": 6, "the rest": 18}, "states_at_the_fermi_level_per_eV_per_atom_of_its_element": {"Sc 3d": 0.46, "Co 3d": 0.78, "Pd 4d": 0.27, "C 2p": 0.16}}, "ground_state": {"method": "r²SCAN", "program": "our DFT code", "energy_above_hull_meV_per_atom": 26, "magnetic_order": "antiferromagnetic"}, "notes_on_the_results": {"notes": ["Within 1.5 eV of the Fermi level the density of states, per eV and atom and averaged over about 0.1 eV, is highest (1.32) at −1.35 eV. It stays above half of that from −1.53 to −1.12 eV, which reaches beyond those 1.5 eV. Within 1.5 eV of the Fermi level it is lowest (0.36) at −0.30 eV."]}, "run_times": {"this_property": ["Our DFT code, r²SCAN single point with density of states (10 atoms, 320 k-points, 1,764-point k-mesh for the density of states, spin-polarised): 23 s on 16 vCPUs (AMD EPYC)."]}}